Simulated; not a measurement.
{"formula": "MoGaAl4", "space_group": "Cmc2_1", "property": "plasma frequency and Fermi velocity", "method": {"name": "r²SCAN", "program": "The DFT code and BoltzTraP2 26.3.1", "known_error": "In our tests on 28 metals, its plasma frequencies missed the measured ones by 13% in the median and were mostly too high, most of all in the magnets Fe and FeSn, at 1.7 and 2.6 times the measured."}, "notes": ["BoltzTraP2 interpolated the bands from 505 irreducible k-points. The sums over the Fermi surface are at 300 K, without spin–orbit coupling. The plasma frequency is Drude's, unscreened. All electrons are taken to have one mean free path λ, which isn't calculated. Correlations that make electrons heavier are left out."], "values": {"plasma_frequency_eV": 3.64, "rms_fermi_velocity_1e5_m_per_s": 5.32, "resistivity_times_mean_free_path_1e-16_ohm_m2": 20.6, "lowest_plasma_frequency_eV": 3.32, "highest_plasma_frequency_eV": 4.1, "resistivity_times_mean_free_path_along_best_axis_1e-16_ohm_m2": 16.4, "resistivity_times_mean_free_path_along_worst_axis_1e-16_ohm_m2": 23.7}, "structure": {"cell": {"a": 3.621, "b": 12.563, "c": 8.072}, "sites": [["Mo", "4a", 0, 0.156, 0], ["Ga", "4a", 0, 0.3341, 0.2478], ["Al", "4a", 0, 0.0038, 0.2587], ["Al", "4a", 0, 0.1839, 0.5028], ["Al", "4a", 0, 0.3313, 0.7551], ["Al", "4a", 0, 0.496, 0.0057]], "relaxed_in": "r²SCAN", "starting_structure": "a calculated one from the Alexandria database"}, "ground_state": {"method": "r²SCAN", "program": "dft", "energy_above_hull_meV_per_atom": 104, "magnetic_order": "none"}, "notes_on_the_results": {"notes": ["The plasma frequency is 4.10 eV along a, 3.46 along b and 3.32 along c, with a root mean square of 3.64. On their own k-mesh, these sums have 0.27 states per eV and atom at the Fermi level.", "The resistivity times λ is 16.4 × 10⁻¹⁶ Ω m² along a, 23.4 along b and 23.7 along c, with a harmonic mean of 20.6."]}, "run_times": {"this_property": ["r²SCAN single point with band energies, 5 runs (12 atoms, 288 k-points): from 13 s (bands at 88 k-points) to 26 s (bands at 320 k-points) on 16 vCPUs (Intel Xeon), summing to 88 s.", "BoltzTraP2, band interpolation and Boltzmann transport, 3 runs (12 atoms, 5 bands): from 3 s (88 irreducible k-points) to 5 s (505 irreducible k-points) on 4 vCPUs (AMD EPYC), summing to 13 s.", "Together these used 24 vCPU-minutes."]}}